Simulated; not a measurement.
{"formula": "SrGa", "space_group": "Cmcm", "property": "orbital make-up of the electronic states", "method": {"name": "r²SCAN, with Löwdin's projections of the states", "program": "our DFT code", "known_error": "In our tests on 61 crystals, our DFT code and VASP agreed within 0.05 eV on a centre and 1 point on a share nine times in ten, but another choice of orbitals often changes a share by 10 to 60% of itself, and typically moves a centre by 0.1 eV, or by 0.3 for an early metal's d and 0.7 for a metal's p."}, "notes": ["Our DFT code projects the states on free atoms' orbitals, made orthogonal by Löwdin's method, and our own script averages over energy, so counts and shares are approximate.", "A shell's centre is the mean energy of the middle 80% of its filled states, over all its element's atoms, and its marks are the means around their 10% and 90% points. Its count includes its share of the bonds, so a formally empty shell has one too.", "Energies are from the Fermi level, and states are counted down to −17 eV. A shell may have gaps between its marks, so its centre is a mean and needn't be a level. Weight in a distant band can pull a mark far out, and the centre too.", "Densities of states are of both spins, and are converged to about 5%, except beside narrow peaks and in dips. Those at the Fermi level are averaged over about 0.1 eV, so beside a steep edge they take in its tail.", "The rest of the states lies in shells that aren't named, such as most elements' outer s, or in no orbital, as between the atoms. Most metals' empty p shells aren't projected on, so their neighbours' counts and shares take in part of that weight.", "The empty d shell of Sr is projected on for the shares, and not for the counts.", "The d shell of Sr is wide enough to take in part of the neighbours' states, so its weight at the Fermi level can be too high."], "caution": "The crystal's structure or ground state is in some doubt; see the notes after the results.", "structure": {"cell": {"a": 4.798, "b": 14.327, "c": 7.316}, "sites": [["Sr", "4c", 0, 0.0583, 0.25], ["Sr", "4c", 0, 0.7809, 0.25], ["Ga", "8f", 0, 0.4169, 0.0753]], "relaxed_in": "r²SCAN", "starting_structure": "a calculated one from the Alexandria database"}, "values": {"filled_shells": {"Ga 4s": {"electrons_per_atom": 1.4, "centre_eV": -5.75, "lower_mark_eV": -7.7, "upper_mark_eV": -2.6}, "Ga 4p": {"electrons_per_atom": 2.8, "centre_eV": -1.38, "lower_mark_eV": -5.0, "upper_mark_eV": -0.2}}, "states_at_the_fermi_level_per_eV_per_atom": 0.86, "mean_states_per_eV_per_atom_in_ranges_from_the_fermi_level": {"−1.5 to 0 eV": 0.73, "−0.3 to 0 eV": 1.17, "0 to 0.3 eV": 0.61, "0 to 1.5 eV": 0.57}, "shares_at_the_fermi_level_percent": {"Ga 4p": 55, "Sr 4d": 39, "Ga 4s": 1, "the rest": 5}, "states_at_the_fermi_level_per_eV_per_atom_of_its_element": {"Sr 4d": 0.68, "Ga 4s": 0.025, "Ga 4p": 0.94}}, "ground_state": {"method": "r²SCAN", "program": "our DFT code", "energy_above_hull_meV_per_atom": 57, "magnetic_order": "none"}, "notes_on_the_results": {"notes": ["Within 1.5 eV of the Fermi level the density of states, per eV and atom and averaged over about 0.1 eV, is highest (1.23) at −0.20 eV. It stays above half of that from −0.58 to +0.13 eV. Within 1.5 eV of the Fermi level it is lowest (0.43) at +0.50 eV.", "The remaining notes are on the crystal's structure and ground state.", "Another structure of this formula, one built by analogy with a form of SrIn, in space group Cmcm too but with its atoms arranged differently, lies 32 meV per atom below the crystal."]}, "run_times": {"this_property": ["Our DFT code, r²SCAN single point with density of states, 2 runs (8 atoms, 320 k-points, 2,025-point k-mesh for the density of states): 54 to 60 s each on 16 vCPUs (Intel Xeon).", "Of these, the runs added for the analysis of the shells (methods run: r²SCAN) used 14 vCPU-minutes.", "Of these, the runs added for the analysis of the Fermi level (methods run: r²SCAN) used 16 vCPU-minutes.", "A calculation may also rest on runs that weren't added for it."]}}